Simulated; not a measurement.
{"formula": "WO3", "space_group": "P-1", "property": "point defect", "of": {"defect": "interstitial H"}, "method": {"name": "r²SCAN supercell at one k-point, searched from several starting structures in PBEsol, corrected for its size, and set against HSE06's band edges", "program": "VASP 6.6.1, with our DFT code for the band edges and the permittivity, and pydefect 0.10.1 for the correction", "known_error": "Hydrogen's levels were 0.07 eV from measured ones on average in eight semiconductors; formation energies were 0.5 eV off for Schottky and Frenkel pairs, nearly all in halides, and a like calculation of neutral oxygen vacancies was 0.8 eV off."}, "notes": ["Charges from +1 to −1 were calculated, in a supercell of 64 atoms whose images lie 10.5 Å apart. There, at one mean-value k-point, away from Γ, VASP relaxed twelve defect structures with PBEsol, and then, with r²SCAN, the best at each charge that the defect held. A relaxation stops, often at its first step in the second functional, once it is predicted to gain under 4 meV more in the first or 8 meV in the second, and that gain is counted. One that runs out of steps may have up to 50 meV left. The size correction (after Kumagai and Oba) uses a static permittivity of 11 to 79 by axis.", "Only its likeliest places were calculated, so a lower one may have been missed. Only the nearest neighbours are listed, so longer bonds may be left out. In such a compound of W, HSE06's gap may be too wide as well as too narrow, and the levels' depths err with it. The edges' error also passes into the formation energies of charged states, and of those with a shallow or localised carrier.", "The remaining notes are on the crystal's structure and ground state.", "The gap in r²SCAN is typically 20 to 30% too narrow, by our tests."], "caution": "Some of these results are doubtful; see the notes after them.", "values": {"host_band_gap_eV": 2.97, "stable_charges": [1, 0], "transition_levels": [{"charges": "+1/0", "above_valence_band_eV": 2.96, "below_conduction_band_eV": 0.01, "kind": "shallow donor"}], "formation_energy_with_fermi_level_at_valence_band_top_eV": {"+1": -2.46, "0": 0.5}, "formation_energy_with_fermi_level_in_mid_gap_eV": -0.98, "growth_for_these_energies": {"favours_the_defect": "most", "chemical_potentials_from_elements_at_0_K_eV": {"H": -0.71}, "in_equilibrium_with": ["H₂ gas at 1000 K and 1 bar"]}}, "structure": {"cell": {"a": 7.361, "b": 7.525, "c": 7.734, "alpha": 89.02, "beta": 89.31, "gamma": 89.33}, "sites": [["W", "2i", 0.2429, 0.022, 0.284], ["W", "2i", 0.2488, 0.5244, 0.2167], ["W", "2i", 0.2514, 0.5292, 0.7192], ["W", "2i", 0.257, 0.0267, 0.7815], ["O", "2i", -0.0001, 0.9667, 0.2828], ["O", "2i", 0.0019, 0.4663, 0.7805], ["O", "2i", 0.2178, 0.5351, 0.4947], ["O", "2i", 0.2154, 0.0342, 1.0052], ["O", "2i", 0.2169, 0.2586, 0.276], ["O", "2i", 0.214, 0.7588, 0.7693], ["O", "2i", 0.2855, 0.7589, 0.2246], ["O", "2i", 0.2835, 0.2585, 0.731], ["O", "2i", 0.2823, 0.488, 0.9947], ["O", "2i", 0.2843, 0.9871, 0.5054], ["O", "2i", 0.4979, 0.4655, 0.282], ["O", "2i", 0.4996, 0.0331, 0.2153]], "relaxed_in": "r²SCAN", "starting_structure": "a measured one from the Crystallography Open Database"}, "ground_state": {"method": "r²SCAN", "program": "our DFT code", "energy_above_hull_meV_per_atom": 0, "magnetic_order": "none"}, "notes_on_the_results": {"notes": ["Aligned by the mean electrostatic potential, HSE06's valence-band top lies 0.68 eV below r²SCAN's, and its conduction-band bottom 0.29 eV above r²SCAN's, whose gap is 2.00 eV with the supercell's settings. These values leave out spin–orbit coupling, which narrows the ground state's gap by 0.05 eV. Unless it is said below, a deep level stays put while those edges move, so its depth changes by that edge's shift.", "The level (+1/0) is shallow: no deeper state of its electron was found by a search that began in PBEsol, and a hydrogen-like model with a calculated band mass of 0.52 free-electron masses binds it by under 0.01 eV.", "At a charge of +1, it has 1 O at 1.01 Å.", "With the Fermi level at the valence-band top, the formation energy is 5.53 eV at a charge of −1. By these runs that charge is never stable, and in a larger cell the defect may not keep it.", "H₂ is taken as no richer than at 1000 K and 1 bar, and all else is at 0 K. Steam and hydrogen's other gaseous compounds are counted only as solids at 0 K, so in a crystal that hydrogen reduces easily the true formation energy is higher. With the Fermi level less than 2.46 eV above the valence-band top its energy is below zero, so it would form until it had pushed the Fermi level back."]}, "run_times": {"this_property": ["Our DFT code, r²SCAN single point (32 atoms, 3×3×3 k-mesh): 17 s on 4 vCPUs (Intel Xeon 6975P-C).", "Our DFT code, HSE06 single point (32 atoms, 3×3×3 k-mesh): 2.1 min on 32 vCPUs (AMD EPYC).", "Our DFT code, r²SCAN single point with band energies (32 atoms, 48 k-points, bands at 4 k-points): 31 s on 16 vCPUs (Intel Xeon).", "Our DFT code, r²SCAN DFPT Γ-point phonons, permittivity and Born charges with their ground state (32 atoms, 36 k-points, further k-points of its own for the field's response): 4.0 min on 16 vCPUs (AMD EPYC).", "pydefect, finite-size charge corrections, 14 runs: 2 to 3 s each on 4 vCPUs, summing to 32 s.", "Its runs, timed or not, include those on the perfect crystal, and any on an element, but not those behind its hull of competing phases."]}}